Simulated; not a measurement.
{"formula": "NaMg2(SO3)2(OH)·H2O", "space_group": "P-1", "property": "Raman spectrum", "method": {"name": "harmonic modes at Γ, from force constants by displacements in r²SCAN+rVV10, and Born charges and Raman tensors by perturbation theory in r²SCAN, with Placzek's formula for a powder's areas at 532 nm and 300 K, off resonance", "program": "The DFT code, with our own scripts for the modes, their symmetries and their areas", "known_error": "In our tests on 40 insulators, half of 110 measured Raman lines were met within 1.4%, and nine in ten within 7%; the line of largest area was the one that is measured strongest in 8 of 10 crystals (whose spectra we took from memory), and no efficiency was set against a measured one."}, "notes": ["Strongest means of largest area. Widths aren't calculated, and a narrow line may stand taller.", "Only a few kinds of bond are examined in naming a mode's motion, so it may also stretch others.", "The remaining notes are on the crystal's structure and ground state.", "The gap in r²SCAN+rVV10 is typically 20 to 30% too narrow, by our tests."], "caution": "Some of these results are doubtful; see the notes after them.", "structure": {"cell": {"a": 6.278, "b": 7.675, "c": 8.815, "alpha": 100.29, "beta": 109.63, "gamma": 112.26}, "sites": [["Na", "2i", 0.0679, 0.178, 0.4141], ["Mg", "1a", 0, 0, 0], ["Mg", "1d", 0.5, 0, 0], ["Mg", "2i", 0.3186, 0.8273, 0.3102], ["H", "2i", 0.0518, 0.5567, 0.7679], ["H", "2i", 0.1167, 0.7133, 0], ["H", "2i", 0.1992, 0.4439, 0.2296], ["S", "2i", 0.2571, 0.2582, 0.7999], ["S", "2i", 0.4359, 0.6964, 0.6534], ["O", "2i", 0.0156, 0.8319, 0.3449], ["O", "2i", 0.0987, 0.5168, 0.2141], ["O", "2i", 0.2138, 0.8542, 0.0722], ["O", "2i", 0.2337, 0.0865, 0.8756], ["O", "2i", 0.2861, 0.2509, 0.2307], ["O", "2i", 0.322, 0.7466, 0.7734], ["O", "2i", 0.4054, 0.2444, 0.6977], ["O", "2i", 0.4698, 0.8596, 0.5711]], "relaxed_in": "r²SCAN+rVV10", "starting_structure": "a calculated one from the Materials Project"}, "values": {"lines_allowed_by_symmetry": 45, "strongest_line_cm-1": 3376, "strongest_line_percent_of_area": 16, "strongest_line_efficiency_1e-9_per_cm_per_sr": 36, "total_efficiency_1e-9_per_cm_per_sr": 220, "lines": [{"frequency_cm-1": 84, "symmetry": "Ag", "area_percent_of_strongest": 4, "kinetic_energy_and_motion": "Na 81%, O 17%"}, {"frequency_cm-1": 112, "symmetry": "Ag", "area_percent_of_strongest": 4, "kinetic_energy_and_motion": "O 53%, S 26%, Na 16%; shifts SO₃ groups"}, {"frequency_cm-1": 119, "symmetry": "Ag", "area_percent_of_strongest": 7, "kinetic_energy_and_motion": "O 70%, S 16%"}, {"frequency_cm-1": 125, "symmetry": "Ag", "area_percent_of_strongest": 9, "kinetic_energy_and_motion": "O 45%, S 33%, Mg 16%"}, {"frequency_cm-1": 142, "symmetry": "Ag", "area_percent_of_strongest": 12, "kinetic_energy_and_motion": "O 69%, Na 15%"}, {"frequency_cm-1": 149, "symmetry": "Ag", "area_percent_of_strongest": 8, "kinetic_energy_and_motion": "O 63%, S 23%; shifts SO₃ groups"}, {"frequency_cm-1": 154, "symmetry": "Ag", "area_percent_of_strongest": 3, "kinetic_energy_and_motion": "O 63%, S 17%"}, {"frequency_cm-1": 160, "symmetry": "Ag", "area_percent_of_strongest": 12, "kinetic_energy_and_motion": "O 82%"}, {"frequency_cm-1": 171, "symmetry": "Ag", "area_percent_of_strongest": 3, "kinetic_energy_and_motion": "O 61%, Na 24%; turns SO₃ groups"}, {"frequency_cm-1": 191, "symmetry": "Ag", "area_percent_of_strongest": 2, "kinetic_energy_and_motion": "O 41%, Na 33%, S 25%"}, {"frequency_cm-1": 213, "symmetry": "Ag", "area_percent_of_strongest": 2, "kinetic_energy_and_motion": "O 49%, S 32%, Na 17%; shifts SO₃ groups"}, {"frequency_cm-1": 221, "symmetry": "Ag", "area_percent_of_strongest": 9, "kinetic_energy_and_motion": "O 58%, S 20%, Na 18%"}, {"frequency_cm-1": 231, "symmetry": "Ag", "area_percent_of_strongest": 7, "kinetic_energy_and_motion": "O 73%"}, {"frequency_cm-1": 241, "symmetry": "Ag", "area_percent_of_strongest": 3, "kinetic_energy_and_motion": "O 53%, Na 31%"}, {"frequency_cm-1": 252, "symmetry": "Ag", "area_percent_of_strongest": 5, "kinetic_energy_and_motion": "Mg 46%, O 46%"}, {"frequency_cm-1": 271, "symmetry": "Ag", "area_percent_of_strongest": "<1", "kinetic_energy_and_motion": "O 77%; turns SO₃ groups"}, {"frequency_cm-1": 284, "symmetry": "Ag", "area_percent_of_strongest": 1, "kinetic_energy_and_motion": "O 88%"}, {"frequency_cm-1": 288, "symmetry": "Ag", "area_percent_of_strongest": 5, "kinetic_energy_and_motion": "O 57%, Mg 36%"}, {"frequency_cm-1": 300, "symmetry": "Ag", "area_percent_of_strongest": 2, "kinetic_energy_and_motion": "O 79%; turns SO₃ groups"}, {"frequency_cm-1": 342, "symmetry": "Ag", "area_percent_of_strongest": 1, "kinetic_energy_and_motion": "O 89%; shifts OH groups"}, {"frequency_cm-1": 364, "symmetry": "Ag", "area_percent_of_strongest": 4, "kinetic_energy_and_motion": "O 83%; shifts OH groups"}, {"frequency_cm-1": 405, "symmetry": "Ag", "area_percent_of_strongest": 2, "kinetic_energy_and_motion": "Mg 60%, O 32%; stretches Mg–O"}, {"frequency_cm-1": 428, "symmetry": "Ag", "area_percent_of_strongest": "<1", "kinetic_energy_and_motion": "O 57%, Mg 38%; stretches Mg–O"}, {"frequency_cm-1": 454, "symmetry": "Ag", "area_percent_of_strongest": "<1", "kinetic_energy_and_motion": "O 70%, Mg 26%; stretches Mg–O"}, {"frequency_cm-1": 475, "symmetry": "Ag", "area_percent_of_strongest": 7, "kinetic_energy_and_motion": "O 85%; bends SO₃ groups"}, {"frequency_cm-1": 487, "symmetry": "Ag", "area_percent_of_strongest": 8, "kinetic_energy_and_motion": "O 84%; bends SO₃ groups"}, {"frequency_cm-1": 531, "symmetry": "Ag", "area_percent_of_strongest": 8, "kinetic_energy_and_motion": "O 88%; bends SO₃ groups"}, {"frequency_cm-1": 545, "symmetry": "Ag", "area_percent_of_strongest": 8, "kinetic_energy_and_motion": "O 82%, S 18%; bends SO₃ groups"}, {"frequency_cm-1": 646, "symmetry": "Ag", "area_percent_of_strongest": 4, "kinetic_energy_and_motion": "O 54%, S 24%, H 21%; bends SO₃ groups"}, {"frequency_cm-1": 656, "symmetry": "Ag", "area_percent_of_strongest": 6, "kinetic_energy_and_motion": "H 45%, O 39%"}, {"frequency_cm-1": 664, "symmetry": "Ag", "area_percent_of_strongest": 7, "kinetic_energy_and_motion": "O 45%, H 36%, S 19%; bends SO₃ groups"}, {"frequency_cm-1": 746, "symmetry": "Ag", "area_percent_of_strongest": 9, "kinetic_energy_and_motion": "H 83%, O 16%; turns H₂O groups"}, {"frequency_cm-1": 746, "symmetry": "Ag", "area_percent_of_strongest": 8, "kinetic_energy_and_motion": "H 93%"}, {"frequency_cm-1": 884, "symmetry": "Ag", "area_percent_of_strongest": 31, "kinetic_energy_and_motion": "O 61%, S 34%; stretches S–O antisymmetrically"}, {"frequency_cm-1": 903, "symmetry": "Ag", "area_percent_of_strongest": 25, "kinetic_energy_and_motion": "H 39%, O 37%, S 25%; stretches S–O antisymmetrically"}, {"frequency_cm-1": 946, "symmetry": "Ag", "area_percent_of_strongest": 30, "kinetic_energy_and_motion": "O 41%, H 38%, S 20%; stretches S–O"}, {"frequency_cm-1": 952, "symmetry": "Ag", "area_percent_of_strongest": 4, "kinetic_energy_and_motion": "O 51%, S 25%, H 24%; stretches S–O"}, {"frequency_cm-1": 969, "symmetry": "Ag", "area_percent_of_strongest": 5, "kinetic_energy_and_motion": "O 43%, H 40%, S 17%; stretches S–O"}, {"frequency_cm-1": 996, "symmetry": "Ag", "area_percent_of_strongest": 41, "kinetic_energy_and_motion": "O 57%, S 27%, H 15%; stretches S–O"}, {"frequency_cm-1": 1007, "symmetry": "Ag", "area_percent_of_strongest": 66, "kinetic_energy_and_motion": "O 46%, H 35%, S 19%; stretches S–O"}, {"frequency_cm-1": 1050, "symmetry": "Ag", "area_percent_of_strongest": 29, "kinetic_energy_and_motion": "O 68%, S 28%; stretches S–O"}, {"frequency_cm-1": 1661, "symmetry": "Ag", "area_percent_of_strongest": 1, "kinetic_energy_and_motion": "H 93%; bends H₂O groups"}, {"frequency_cm-1": 3376, "symmetry": "Ag", "area_percent_of_strongest": 100, "kinetic_energy_and_motion": "H 95%; stretches O–H"}, {"frequency_cm-1": 3385, "symmetry": "Ag", "area_percent_of_strongest": 61, "kinetic_energy_and_motion": "H 92%; stretches O–H antisymmetrically"}, {"frequency_cm-1": 3665, "symmetry": "Ag", "area_percent_of_strongest": 41, "kinetic_energy_and_motion": "H 94%; stretches O–H"}], "optical_modes_by_where_symmetry_allows_them": {"Raman": "45Ag", "infrared": "48Au"}, "mean_electronic_permittivity": 2.53}, "ground_state": {"method": "r²SCAN+rVV10", "program": "dft", "energy_above_hull_meV_per_atom": 50, "magnetic_order": "none"}, "notes_on_the_results": {"notes": ["The line at 1007 cm⁻¹ is 66% as strong as the strongest, so the calculation's error could make them change places.", "In the vibration at 3376 cm⁻¹, with the largest move of an atom taken as 0.1 Å, the first-order changes of length include +0.01 to +0.11 Å for O–H (0.97 to 0.98 Å long).", "For the three strongest lines, the sites with at least 15% of the kinetic energy are: H1 (79%) and H3 (15%) in the Ag line at 3376 cm⁻¹; O6 (27%), H1 (17%), H2 (16%) and S2 (15%) in the Ag line at 1007 cm⁻¹; H3 (78%) in the Ag line at 3385 cm⁻¹. An element's sites are numbered in the structure's order.", "A separate calculation of its harmonic spectrum, by frozen waves, found no imaginary mode at its own wavevectors."]}, "run_times": {"this_property": ["r²SCAN+rVV10 finite-difference Γ-point phonons with their ground state (32 atoms, 36 k-points): 13 min on 16 vCPUs (Intel Xeon).", "r²SCAN DFPT permittivity and Born charges with their ground state (32 atoms, 36 k-points, further k-points of its own for the field's response): 23 s on 16 vCPUs (AMD EPYC).", "r²SCAN DFPT Raman tensors and χ⁽²⁾ with their ground state (32 atoms, 12 k-points, 3×3×3 k-mesh for the density and further k-points of its own for the field's response): 1.9 min on 16 vCPUs (Intel Xeon).", "Together these used 4.0 vCPU-hours."]}}